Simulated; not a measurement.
{"formula": "C20H20AgF6N4Sb", "space_group": "I-4", "property": "Mössbauer parameters", "of": {"nucleus": "121Sb"}, "method": {"name": "r²SCAN+rVV10", "program": "dft", "known_error": "In our tests its isomer shifts missed 16 measured ones by 0.5 mm/s on average, and its quadrupole couplings missed 83 measured ones of various elements, three of them Sb's, by 10% in the median."}, "notes": ["The parameters are for atoms at rest. Velocities are for the γ ray of 37.13 keV. The coupling is eQVzz, for the ground level's tabulated quadrupole moment Q of −543 mb (Stone, IAEA, INDC(NDS)-0833, 2021).", "The isomer shift is against InSb, from the density at the nucleus by a straight line that is fitted to the measured shifts of 16 sites. In our tests that line put InSb itself at +0.47 mm/s, and not at zero. How well it ranks similar crystals hasn't been tested.", "Spin–orbit coupling is left out, which can move the gradients at and beside Sb. In our tests it moved some heavy elements' by next to nothing, and Bi's in Bi₂Se₃ by over half.", "The remaining notes are on the crystal's structure and ground state.", "r²SCAN+rVV10 puts Cu's and Ag's filled d levels too high, so such a compound's gap is typically 0.6 to 1.1 eV too narrow, and can close."], "values": {"sites": {"Sb": {"isomer_shift_mm_per_s": 9.91, "quadrupole_coupling_mm_per_s": 0.25, "Vzz_1e21_V_per_m2": -0.56, "asymmetry": 0, "Vzz_axis": "along c (towards a neighbouring F)"}}}, "structure": {"cell": {"a": 13.199, "c": 6.405}, "sites": [["Ag", "2a", 0, 0, 0], ["Sb", "2c", 0, 0.5, 0.25], ["C", "8g", 0.062, 0.218, 0.8234], ["C", "8g", 0.0911, 0.8544, 0.3517], ["C", "8g", 0.1, 0.2914, 0.6898], ["C", "8g", 0.1641, 0.2616, 0.5286], ["C", "8g", 0.1596, 0.8121, 0.4909], ["N", "8g", 0.0833, 0.1191, 0.8028], ["H", "8g", 0.0124, 0.2385, 0.952], ["H", "8g", 0.0109, 0.8376, 0.3629], ["H", "8g", 0.0789, 0.3699, 0.712], ["H", "8g", 0.1326, 0.7616, 0.6116], ["H", "8g", 0.1942, 0.317, 0.4198], ["F", "4f", 0, 0.5, 0.5452], ["F", "8g", 0.0212, 0.6421, 0.247]], "relaxed_in": "r²SCAN+rVV10", "starting_structure": "a measured one from the Crystallography Open Database"}, "ground_state": {"method": "r²SCAN+rVV10", "program": "dft", "energy_above_hull_meV_per_atom": 238, "magnetic_order": "none"}, "notes_on_the_results": {"notes": ["By Löwdin's projections, Sb's valence shell holds 0.88 s and 1.46 p electrons, of which the p orbital along the axis of Vzz holds 0.49 electrons, and the two across it 0.49 each on average. These counts move charge from anions to cations, so they compare only between sites with like neighbours, and to about 0.03 electron. In our tests an imbalance of under 0.2 electron followed the gradient poorly. In a few test crystals an s electron was worth about −19 mm/s of shift, and a p electron +1."]}, "run_times": {"this_property": ["r²SCAN+rVV10 single point with electric field gradients (52 atoms, 81 k-points): 24 s on 16 vCPUs (Intel Xeon).", "r²SCAN+rVV10 single point (52 atoms, 81 k-points): 39 s on 16 vCPUs (AMD EPYC).", "Together these used 17 vCPU-minutes."]}}